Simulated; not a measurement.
{"formula": "Y2W3O12", "space_group": "Pbcn", "property": "point defect", "of": {"defect": "Nb on W's site", "site": ["W", "8d", 0.143, 0.1085, 0.3844]}, "method": {"name": "DD-RSH-CAM supercell at one k-point, with the atoms held where r²SCAN left them after a search in PBEsol, and corrected for its size", "program": "VASP 6.6.1, with our DFT code for the band gap and the permittivities, and pydefect 0.10.1 for the correction", "known_error": "Four deep acceptors' levels were 0.4 to 1.2 eV deeper than measured."}, "notes": ["Where Nb has a partly filled d or f shell, its levels are less sure, since its structures and spins are r²SCAN's, and a hybrid too can misplace such a shell.", "This Nb has no valence electron left to give once the defect's charge is −1, so at +1 the further holes are on the host's atoms, some of which may have formed a new bond. Only the nearest neighbours are listed, so longer bonds may be left out.", "The remaining notes are on the crystal's structure and ground state.", "A real form can lie above another if it is made at high pressure or temperature. DFT can also misrank two forms, as r²SCAN puts rutile above anatase, and hcp Co above bcc.", "In a wide-gap oxide of Ti, V, Nb, Ta, Mo or W, the gap in r²SCAN is typically 0 to 15% below the measured edge of absorption, by our tests."], "caution": "Some of these results are doubtful; see the notes after them.", "structure": {"cell": {"a": 14.05, "b": 10.05, "c": 10.158}, "sites": [["Y", "8d", 0.1179, 0.2508, 0.032], ["W", "4c", 0, 0.5256, 0.25], ["W", "8d", 0.143, 0.1085, 0.3844], ["O", "8d", 0.0329, 0.1802, 0.431], ["O", "8d", 0.0616, 0.3727, 0.8646], ["O", "8d", 0.0831, 0.4232, 0.1662], ["O", "8d", 0.139, 0.0658, 0.9121], ["O", "8d", 0.1627, 0.1394, 0.2145], ["O", "8d", 0.236, 0.18, 0.4794]], "relaxed_in": "r²SCAN", "starting_structure": "a calculated one from the Materials Project"}, "values": {"host_band_gap_eV": 8.95, "stable_charges": [2, 1, -1], "further_charges_may_be_stable": true, "transition_levels": [{"charges": "+2/+1", "above_valence_band_eV": 2.88, "below_conduction_band_eV": 6.06}, {"charges": "+1/-1", "above_valence_band_eV": 3.41, "below_conduction_band_eV": 5.54}]}, "ground_state": {"method": "r²SCAN", "program": "our DFT code", "energy_above_hull_meV_per_atom": 17, "magnetic_order": "none"}, "notes_on_the_results": {"notes": ["Charges from +3 to −1 were calculated, in a supercell of 68 atoms whose images lie 10.1 Å apart. There, at one mean-value k-point, away from Γ, VASP relaxed 21 defect structures with PBEsol, and then, with r²SCAN, the best at each charge that the defect held. A relaxation stops, often at its first step in the second functional, once it is predicted to gain under 4 meV more in the first or 8 meV in the second, and that gain is counted. One that runs out of steps may have up to 50 meV left. The size correction (after Kumagai and Oba) uses a static permittivity of 5.9 to 6.3 by axis. Of two sites it is on the one that is lowest at a charge of −1, by 0.06 eV in PBEsol. Its other charges were started only there, and on another site its levels may differ.", "VASP then ran DD-RSH-CAM on five of the defect's structures and on the perfect cell, with the atoms held. Those are the states that were stable in r²SCAN or might become so, and the hybrid hasn't tested any other charge. The valence-band top is the perfect cell's highest level, moved by r²SCAN's step from its k-point to the true top, and the gap of 8.9 eV is DD-RSH-CAM's by our DFT code. These values leave out spin–orbit coupling, which narrows the ground state's gap by 0.02 eV. DD-RSH-CAM's share of exact exchange falls from 100% at short range to 38% at long range, which is the inverse of the crystal's electronic permittivity, and is half way between at 0.4 Å. Where a band edge is made of d levels whose shell isn't full, DD-RSH-CAM's gap can be far too wide: by 1 to 3 eV in the monoxides from MnO to NiO (Liu et al., 2020, J. Phys.: Condens. Matter 32, 015502). In our tests it is 0.7 eV too wide in TiO₂, whose shell is empty, and in LiCoO₂, whose cobalt has no moment, it is 6.5 eV where HSE06 gives 4.2.", "As the Fermi level rises through the gap, the defect's charge goes from +2 to +1, then −1. (+2/+1) lies 2.88 eV above the valence-band top and 6.06 eV below the conduction-band bottom. (+1/−1) lies 3.41 eV above the valence-band top and 5.54 eV below the conduction-band bottom. It takes more than one electron at once, but there the charge 0 lies 0.03 eV higher, so near that a negative U isn't shown.", "Counting from the valence-band top, the study from r²SCAN's energies, in HSE06's gap of 6.2 eV, has (+2/+1) at 1.02 eV; (+1/−1) at 1.61 eV. That puts (+2/+1) 5.13 eV and (+1/−1) 4.55 eV below HSE06's conduction-band bottom.", "At a charge of −1, it has 4 O at 1.86 Å, where W had 4 O at 1.77 Å. At a charge of +1, it has 5 O at 1.80 to 2.12 Å, where W had 4 O at 1.77 Å, and lies 1.2 Å off the site, and one O atom has moved 2.7 Å off its site. At a charge of +2, with one unpaired electron and 94% of the atoms' spin on two O, it has 5 O at 1.78 to 2.16 Å, where W had 4 O at 1.77 Å, and lies 1.4 Å off the site, and one O atom has moved 2.7 Å off its site.", "At a charge of +2, DD-RSH-CAM leaves a force of 3.3 eV/Å, net of any in the perfect cell, on an atom, so that state might gain up to some tenths of an eV by relaxing.", "The remaining notes are on the crystal's structure and ground state.", "The crystal lies 17 meV per atom above another structure of this formula, one built by analogy in space group C2/c."]}, "run_times": {"this_property": ["Our DFT code, r²SCAN DFPT permittivity and Born charges with their ground state (68 atoms, 8 k-points, further k-points of its own for the field's response): 88 s on 16 vCPUs (AMD EPYC).", "Our DFT code, RPA@r²SCAN dielectric matrix at one q-point with its ground state (68 atoms, 1 k-point, 5,984 empty bands, 100 eV screening cutoff): 14 min on 16 vCPUs (AMD EPYC).", "Our DFT code, DD-RSH-CAM single point (68 atoms, 4 k-points): 8.3 min on 32 vCPUs (AMD EPYC).", "Our DFT code, DD-RSH-CAM's screened stand-in single point with band energies (68 atoms, 4 k-points, bands at 3 k-points): 16 min on 32 vCPUs (AMD EPYC).", "Our DFT code, r²SCAN single point (68 atoms, 8 k-points): 15 s on 16 vCPUs (AMD EPYC).", "Our DFT code, HSE06 single point with band energies (68 atoms, 4 k-points, bands at 3 k-points): 12 min on 32 vCPUs (AMD EPYC).", "Our DFT code, r²SCAN single point with band energies (68 atoms, 18 k-points, bands at 4 k-points): 21 s on 16 vCPUs (AMD EPYC).", "Our DFT code, r²SCAN DFPT Γ-point phonons, permittivity and Born charges with their ground state (68 atoms, 8 k-points, further k-points of its own for the field's response): 7.8 min on 16 vCPUs (AMD EPYC).", "pydefect, finite-size charge corrections, 26 runs: 2 to 4 s each on 4 vCPUs, summing to 73 s.", "Its runs, timed or not, include those on the perfect crystal, and the semilocal search for the defect's structures."]}}